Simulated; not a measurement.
{"formula": "YbCdPb", "space_group": "P-62m", "property": "Raman spectrum", "method": {"name": "harmonic modes at Γ, from force constants by perturbation theory in r²SCAN", "program": "The DFT code, with our own scripts for the modes and their symmetries", "known_error": "In our tests on 8 metals, half of 23 measured Raman lines were met within 2.1%, but three were 13 to 15% off."}, "notes": ["The lines' areas aren't calculated.", "The k-points can move a metal's low modes far: in our tests a denser mesh raised one by half in one metal, and made a large imaginary one real in another.", "The vibrations are calculated without spin–orbit coupling, which can shift them with such heavy atoms.", "The remaining notes are on the crystal's structure and ground state.", "r²SCAN binds trivalent Yb too weakly, by about 0.6 eV for each Yb atom beyond its usual error, and divalent YbCl₂ by 0.4, in our tests against measurement. It also puts Yb's filled 4f levels too high, which narrows the gap of a compound of divalent Yb or closes it."], "caution": "Some of these results are doubtful; see the notes after them.", "structure": {"cell": {"a": 7.746, "c": 4.688}, "sites": [["Yb", "3f", 0.423, 0, 0], ["Cd", "3g", 0.7504, 0, 0.5], ["Pb", "1a", 0, 0, 0], ["Pb", "2d", "1/3", "2/3", 0.5]], "relaxed_in": "r²SCAN", "starting_structure": "a calculated one from the Materials Project"}, "values": {"lines_allowed_by_symmetry": 10, "strongest_line_cm-1": null, "strongest_line_percent_of_area": null, "strongest_line_efficiency_1e-9_per_cm_per_sr": null, "total_efficiency_1e-9_per_cm_per_sr": null, "lines": [{"frequency_cm-1": 42, "symmetry": "E′", "kinetic_energy_and_motion": "Pb 49%, Cd 47%"}, {"frequency_cm-1": 57, "symmetry": "A1′", "kinetic_energy_and_motion": "Yb 97%"}, {"frequency_cm-1": 59, "symmetry": "E′", "kinetic_energy_and_motion": "Yb 63%, Pb 34%"}, {"frequency_cm-1": 67, "symmetry": "E″", "kinetic_energy_and_motion": "Yb 86%"}, {"frequency_cm-1": 73, "symmetry": "E′", "kinetic_energy_and_motion": "Yb 63%, Cd 21%, Pb 16%"}, {"frequency_cm-1": 76, "symmetry": "E″", "kinetic_energy_and_motion": "Cd 86%"}, {"frequency_cm-1": 91, "symmetry": "E′", "kinetic_energy_and_motion": "Pb 64%, Yb 30%"}, {"frequency_cm-1": 115, "symmetry": "A1′", "kinetic_energy_and_motion": "Cd 97%"}, {"frequency_cm-1": 118, "symmetry": "E′", "kinetic_energy_and_motion": "Pb 49%, Cd 47%"}, {"frequency_cm-1": 122, "symmetry": "E′", "kinetic_energy_and_motion": "Cd 53%, Pb 46%"}], "optical_modes_by_where_symmetry_allows_them": {"Raman": "2A1′ + 2E″", "infrared": "3A2″", "Raman and infrared": "6E′", "neither Raman nor infrared": "A1″ + 2A2′"}}, "ground_state": {"method": "r²SCAN", "program": "dft", "energy_above_hull_meV_per_atom": 0, "magnetic_order": "none"}, "notes_on_the_results": {"notes": ["In r²SCAN the crystal has no gap, so any laser would be in resonance.", "A separate calculation of its harmonic spectrum, by frozen waves, found no imaginary mode at its own wavevectors.", "The remaining notes are on the crystal's structure and ground state.", "Spin–orbit coupling takes the ground state's density of states at the Fermi level from 0.32 to 0.73 per eV per atom. So large a change may come from a sharp peak, and is then unreliable."]}, "run_times": {"this_property": ["r²SCAN DFPT Γ-point phonons with their ground state (9 atoms, 539 k-points): 22 min on 16 vCPUs (AMD EPYC)."]}}